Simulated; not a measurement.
{"formula": "Eu2TeF2", "space_group": "I4/mmm", "property": "magnetic ordering temperature, exchange couplings and magnons", "method": {"name": "r²SCAN+U (U = 5.4 eV on Eu) linear response, with a classical Monte Carlo", "program": "The DFT code and UppASD 6.0.2", "known_error": "It gave 0.5 to 2.9 times the measured one, and came within a quarter for none."}, "notes": ["These values belong to the calculated collinear order, which may well not be the real one, and another order would have others.", "The spins are turned slightly, with all the electrons free to relax, and the energy is mapped on E = −Σ J e·e over pairs of unit vectors, so a positive J favours parallel spins.", "The model leaves out anisotropy, which can hold a collinear order against a small gain.", "The Curie–Weiss temperature is much rougher than an ordering temperature, and can have the wrong sign where couplings compete.", "A coupling's neighbours are the number of such pairs that an atom of its first site has, on average.", "With the same couplings, quantum spins S would have mean-field and Curie–Weiss temperatures (S + 1)/S times as large as these classical ones.", "The model leaves out the spins' dipolar energy, which matters where they order at a few kelvin.", "With a U the couplings and magnons may still be too strong. Classical spins order too low, which can hide that in the temperature.", "The values leave out spin–orbit coupling.", "The remaining notes are on the crystal's structure and ground state.", "r²SCAN can make the volume of a compound of divalent Eu 5% too small.", "r²SCAN puts europium's filled 4f states too high, so the real gap may be much wider than r²SCAN's.", "The ground state's two gaps alone don't show whether spin–orbit coupling has inverted the bands.", "With spin–orbit coupling a gap in r²SCAN is usually too narrow, unless the bands are inverted, so it needn't be nearer the real one than the gap without.", "r²SCAN can choose the wrong magnetic order, or give one to a crystal that really has none."], "caution": "Some of these results are doubtful; see the notes after them.", "structure": {"cell": {"a": 4.115, "c": 13.064}, "sites": [["Eu", "4e", 0, 0, 0.3572], ["Te", "2a", 0, 0, 0], ["F", "4d", 0, 0.5, 0.25]], "relaxed_in": "r²SCAN", "starting_structure": "a calculated one, made by putting other elements into a structure from the Materials Project or the Crystallography Open Database and relaxing it with the learned potential PET-OMat"}, "values": {"curie_temperature_K": null, "mean_field_temperature_K": null, "curie_weiss_temperature_K": 2.0, "model_keeps_the_order": false, "magnon_bandwidth_meV": null, "mean_spins_with_what_they_induce_μB": {"Eu": 7.0}, "chief_couplings": [{"pair": "Eu–Eu", "distance_Å": 3.73, "neighbours": 1, "J_meV": 2.58}, {"pair": "Eu–Eu", "distance_Å": 4.04, "neighbours": 4, "J_meV": -0.08}, {"pair": "Eu–Eu", "distance_Å": 4.12, "neighbours": 4, "J_meV": -0.13}, {"pair": "Eu–Eu", "distance_Å": 5.56, "neighbours": 4, "J_meV": 0.29}, {"pair": "Eu–Eu", "distance_Å": 5.82, "neighbours": 4, "J_meV": 0.09}, {"pair": "Eu–Eu", "distance_Å": 6.91, "neighbours": 4, "J_meV": -0.67}]}, "ground_state": {"method": "r²SCAN", "program": "dft", "energy_above_hull_meV_per_atom": 3, "magnetic_order": "ferromagnetic", "kind_of_order_is_decided_in_this_method": false}, "notes_on_the_results": {"notes": ["Europium's couplings are weak, so they can be sensitive to the PAW data, to the U, and to the orbitals on which that acts, which here are orthogonalised pseudo-atomic ones.", "In this calculation it is an insulator.", "All of one atom's couplings add up to: Eu +0.52 meV. The model fades them out between 7 and 14 Å, and each sum is of the faded ones, though the chief couplings are given whole.", "Cooled in UppASD, the model ends in a spiral or canted state, 2.1 meV per spin below this order. That gain is 88.9% of the cooled state's energy. In that state the Eu–Eu pairs at 5.56 Å that are parallel in this order have a mean cosine of 0.00, and the Eu–Eu pairs at 6.91 Å that are parallel in this order have a mean cosine of −1.00.", "In a classical Monte Carlo (UppASD) the cooled state orders at 3.7 K, against 18 K in mean field. Since that state isn't the collinear order that was calculated, neither of its temperatures is given as a value. Couplings from small turns may not hold so far from the calculated order, so they suggest only that turning some spins would lower it. In two directions or three the order has next to no stiffness against a slow twist, since its couplings are weak there, or cancel. The Monte Carlo's figure then rests on what little holds the order together, and on the shape of the sample that was simulated, so it isn't given as a value. Whether and where the real crystal orders would also depend on quantum fluctuations and on the anisotropy, which is left out.", "The response is on a k-mesh of 147 points, with a smearing of 0.05 eV.", "The remaining notes are on the crystal's structure and ground state.", "The magnetic order is undecided, since the lowest states are too close to rank with confidence.", "The gap depends on the order: in r²SCAN and on the same k-points, another state, with opposed spins and no net moment, has a gap that is 0.19 eV wider."]}, "run_times": {"this_property": ["r²SCAN+U single point (5 atoms, 147 k-points, spin-polarised, light settings): 6 s on 4 vCPUs (Intel Xeon).", "r²SCAN+U single point with exchange couplings (5 atoms, 147 k-points, spin-polarised): 5.0 min on 4 vCPUs (Intel Xeon).", "UppASD, classical Heisenberg Monte Carlo temperature scan with the model's ground state (2 spins and 216 couplings per cell, supercells of some thousands of spins): 3.9 min on 2 vCPUs (AMD EPYC).", "Together these used 28 vCPU-minutes."]}}